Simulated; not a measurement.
{"formula": "TlAgVI6", "space_group": "C2", "property": "Bader charges", "method": {"name": "r²SCAN+U+rVV10 (U = 1 eV on V), with Bader's analysis of the density", "program": "our DFT code", "known_error": "In our tests on over 100 crystals, our DFT code's and VASP's mean charges of an element differed by 0.01 e in the median, and by about 0.3 e at most, in perchlorates, where our DFT code's match a calculation with all the electrons."}, "notes": ["Sites are numbered by element in the order of the structure's list, and are given only where an element's atoms differ by 0.05 e or more.", "A Bader charge is not an oxidation state: in a salt it's usually smaller, and in an alloy it also counts how the atoms share the space.", "Our own script averages the atoms' charges, and gives any maximum of the density on a bond between two like atoms of a non-metal or metalloid to those atoms.", "The values leave out spin–orbit coupling.", "The remaining notes are on the crystal's structure and ground state.", "In our tests on five chlorides and bromides, the gap in r²SCAN with a U was up to 1.5 eV too narrow.", "With spin–orbit coupling a gap in r²SCAN+U+rVV10 is usually too narrow, so it needn't be nearer the real one than the gap without.", "r²SCAN+U+rVV10 can choose the wrong magnetic order, or give one to a crystal that really has none.", "With a U, an order of the d orbitals can distort a crystal far more than it really does."], "caution": "The crystal's structure or ground state is in some doubt; see the notes after the results.", "values": {"mean_charges_e": {"Tl": 0.62, "Ag": 0.43, "V": 1.42, "I": -0.41}, "charges_of_unlike_sites_e": {"I1": -0.37, "I2": -0.46, "I3": -0.41}, "mean_basin_volumes_Å3": {"Tl": 31.7, "Ag": 19.6, "V": 11.8, "I": 45.5}}, "structure": {"cell": {"a": 7.672, "b": 12.382, "c": 7.171, "beta": 94.65}, "sites": [["Tl", "2a", 0, 0, 0], ["Ag", "2b", 0, 0.679, 0.5], ["V", "2b", 0, 0.331, 0.5], ["I", "4c", 0.1315, 0.5053, 0.7257], ["I", "4c", 0.1715, 0.1954, 0.7446], ["I", "4c", 0.2051, 0.8317, 0.7106]], "relaxed_in": "r²SCAN+U+rVV10 (U = 1 eV on V)", "starting_structure": "a calculated one from the Alexandria database"}, "ground_state": {"method": "r²SCAN+U+rVV10", "program": "our DFT code", "energy_above_hull_meV_per_atom": 73, "magnetic_order": "antiferromagnetic"}, "notes_on_the_results": {"notes": ["The remaining notes are on the crystal's structure and ground state.", "The crystal's relaxation began in space group P312 with 9 atoms in the primitive cell, and didn't keep that symmetry."]}, "run_times": {"this_property": ["Our DFT code, r²SCAN+U+rVV10 single point with Bader charges (18 atoms, 144 k-points, spin-polarised): 2.9 min on 16 vCPUs (Intel Xeon)."]}}